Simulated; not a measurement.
{"material": "amorphous Zr₀.₇Sc₀.₃O₁.₁₃N₀.₄₈ on GaN", "family": "amorphous insulators on GaN and silicon carbide", "design": {"channel": "GaN", "host": "Zr", "guest": "Sc", "share": 0.3, "nitrogen": 0.3}, "what": "one cell of amorphous Zr₀.₇Sc₀.₃O₁.₁₃N₀.₄₈", "formula": "Sc12Zr28N20O44", "method": "Quenched from the melt with the learned potential PET-MAD, which also gave the vibrations, and relaxed with its cell in r²SCAN (our DFT code). The gap with vibrations is from one snapshot, so its difference from the gap at rest is noisy. A gap is at Γ. It passes over one filled level for every 20 anions, and up to as many empty ones that are spread over fewer than ten atoms. The optical permittivity is from r²SCAN in VASP.", "check_against_measurements": {"summary": "Barriers for holes were compared with 18 photoemission values from three groups, mostly of simple oxides on GaN. A change of insulator within one group's values was 0.63 eV off, against 1.03 eV for predicting no change, but among the metal oxides alone it was hardly better than predicting no change. Barriers for electrons failed the same check (1.6 eV off, no better than no change), and oxynitrides, the interface's own dipole and the other properties are unchecked.", "properties": {"barrier for holes": {"bar": "missed, with an error in a change of 0.63 eV, where 0.5 was allowed and predicting no change gives 1.03", "least_change_taken_as_resolved": "0.65 eV"}}, "failed": {"barrier for electrons": "an error in a change of 1.63 eV, against a bar of 0.50 and 1.60 for predicting no change"}}, "caveats": ["The hybrid's gaps of these glasses can miss those of real films by about 2 eV either way. Silica's is 9.9 eV against a measured 8.9 (Afanas'ev and Stesmans, 2000), and MgO's barriers on GaN are 2.3 eV for holes and 0.1 for electrons, against a measured 1.2 and 2.8 (Supardan and colleagues, 2019)."], "caution": "Some of these results are doubtful; see the notes after them.", "quench_ps": 13.8, "partly_crystallised": false, "density_g_cm3": 4.971, "optical_permittivity_zz": 5.327, "gap_ev": {"r2scan": 3.117, "hse06": 3.91, "dielectric_dependent_pbe0": 4.17, "dielectric_dependent_pbe0_with_vibrations": 3.944}, "cations": {"Sc": {"anions_around": 5.917, "median_bond_angstrom": 2.141}, "Zr": {"anions_around": 6.107, "median_bond_angstrom": 2.15}}, "largest_force_left_ev_angstrom": 0.022, "structure_from_learned_potential": {"lattice_angstrom": [[11.097, 0.0, 0.0], [0.0, 11.097, 0.0], [0.0, 0.0, 11.097]], "sites_fractional": [["N", 0.2531, 0.368, 0.3549], ["O", 0.8002, 0.9954, 0.8254], ["Zr", 0.5463, 0.9389, 0.0244], ["O", 0.1092, 0.2362, 0.8689], ["Sc", 0.9691, 0.0346, 0.4193], ["Zr", 0.4294, 0.3895, 0.2971], ["O", 0.9051, 0.7385, 0.867], ["N", 0.822, 0.9788, 0.5726], ["Zr", 0.1291, 0.942, 0.1864], ["O", 0.1174, 0.0737, 0.5444], ["O", 0.4629, 0.7194, 0.6803], ["Zr", 0.7027, 0.9395, 0.4316], ["Zr", 0.2948, 0.6945, 0.2083], ["O", 0.9468, 0.4507, 0.8701], ["O", 0.2267, 0.0741, 0.0805], ["Zr", 0.278, 0.1572, 0.928], ["Sc", 0.1936, 0.1912, 0.404], ["N", 0.8265, 0.1007, 0.3194], ["Zr", 0.8916, 0.8713, 0.725], ["O", 0.5456, 0.8829, 0.8508], ["Zr", 0.6258, 0.4325, 0.5184], ["Zr", 0.6479, 0.2514, 0.0505], ["Sc", 0.8263, 0.9754, 0.0033], ["Sc", 0.5096, 0.7011, 0.8632], ["O", 0.5576, 0.388, 0.9664], ["Zr", 0.4584, 0.1544, 0.516], ["O", 0.9167, 0.1352, 0.0284], ["O", 0.053, 0.3389, 0.0606], ["Zr", 0.2734, 0.6715, 0.7149], ["O", 0.4346, 0.5448, 0.1697], ["N", 0.3526, 0.113, 0.3572], ["Zr", 0.3997, 0.9211, 0.3674], ["O", 0.3716, 0.5635, 0.8426], ["Sc", 0.3874, 0.1327, 0.1756], ["O", 0.5386, 0.2489, 0.2022], ["N", 0.3227, 0.5461, 0.5803], ["Zr", 0.1723, 0.4666, 0.4936], ["Sc", 0.3919, 0.4587, 0.0113], ["O", 0.3051, 0.8467, 0.7678], ["N", 0.1995, 0.796, 0.0849], ["O", 0.1661, 0.7677, 0.5804], ["Sc", 0.4832, 0.9057, 0.6791], ["Sc", 0.4888, 0.6726, 0.4976], ["N", 0.7178, 0.8267, 0.0763], ["Zr", 0.5801, 0.7026, 0.195], ["O", 0.5437, 0.4014, 0.6902], ["N", 0.9891, 0.8746, 0.3286], ["Zr", 0.9294, 0.2684, 0.8969], ["N", 0.6621, 0.6048, 0.8689], ["O", 0.9154, 0.6471, 0.3444], ["N", 0.0775, 0.1141, 0.2837], ["N", 0.9281, 0.2249, 0.7084], ["Zr", 0.0949, 0.74, 0.4074], ["Zr", 0.9467, 0.2109, 0.1944], ["O", 0.555, 0.8593, 0.5072], ["O", 0.5875, 0.0683, 0.3927], ["N", 0.9404, 0.6354, 0.1042], ["O", 0.4616, 0.9639, 0.1883], ["O", 0.4808, 0.7524, 0.0473], ["Zr", 0.8941, 0.3477, 0.558], ["N", 0.4488, 0.745, 0.318], ["O", 0.9985, 0.5289, 0.5478], ["N", 0.2301, 0.85, 0.324], ["Zr", 0.3506, 0.4032, 0.7051], ["Sc", 0.1381, 0.4357, 0.8987], ["N", 0.7756, 0.3146, 0.1719], ["O", 0.317, 0.3363, 0.8851], ["O", 0.4475, 0.1112, 0.9869], ["O", 0.7992, 0.4694, 0.6686], ["O", 0.3165, 0.2535, 0.5948], ["Zr", 0.8481, 0.4849, 0.2383], ["N", 0.7397, 0.2448, 0.5385], ["Sc", 0.9601, 0.5804, 0.7346], ["Sc", 0.782, 0.6677, 0.9902], ["O", 0.974, 0.8842, 0.0797], ["Zr", 0.8718, 0.7814, 0.216], ["N", 0.5269, 0.3002, 0.4336], ["Zr", 0.7537, 0.121, 0.6764], ["O", 0.0498, 0.9297, 0.7566], ["O", 0.069, 0.2988, 0.5096], ["O", 0.36, 0.9725, 0.5552], ["Zr", 0.1993, 0.9425, 0.6546], ["O", 0.7415, 0.2702, 0.8766], ["O", 0.7097, 0.5807, 0.1574], ["Zr", 0.0623, 0.7184, 0.9951], ["O", 0.6528, 0.619, 0.5414], ["O", 0.7138, 0.7937, 0.3212], ["O", 0.2504, 0.0906, 0.7638], ["N", 0.1606, 0.4098, 0.7053], ["Zr", 0.694, 0.2288, 0.3424], ["O", 0.9988, 0.3799, 0.2794], ["N", 0.7809, 0.4394, 0.407], ["Sc", 0.8256, 0.614, 0.4972], ["O", 0.2095, 0.5358, 0.0487], ["O", 0.896, 0.7202, 0.6247], ["Zr", 0.6697, 0.4374, 0.8146], ["O", 0.1192, 0.6298, 0.8285], ["O", 0.5686, 0.0791, 0.656], ["N", 0.1746, 0.5953, 0.3196], ["Zr", 0.1586, 0.4246, 0.1931], ["O", 0.676, 0.0706, 0.0446], ["O", 0.5122, 0.5213, 0.3946], ["Zr", 0.1207, 0.2224, 0.6815], ["O", 0.3216, 0.3268, 0.1302]]}, "structure_after_r2scan": {"lattice_angstrom": [[11.256, -0.336, 0.031], [-0.336, 11.173, 0.046], [0.031, 0.046, 10.842]], "sites_fractional": [["N", 0.2567, 0.369, 0.3558], ["O", 0.8021, 0.9934, 0.823], ["Zr", 0.5581, 0.9089, 0.0454], ["O", 0.1086, 0.247, 0.8725], ["Sc", 0.9654, 0.0297, 0.4193], ["Zr", 0.4305, 0.3782, 0.2966], ["O", 0.8942, 0.7316, 0.8543], ["N", 0.8177, 0.9779, 0.569], ["Zr", 0.1316, 0.9408, 0.1907], ["O", 0.1132, 0.0722, 0.5479], ["O", 0.46, 0.7273, 0.6852], ["Zr", 0.7019, 0.9412, 0.4245], ["Zr", 0.2905, 0.7025, 0.2021], ["O", 0.958, 0.4549, 0.8648], ["O", 0.2289, 0.0731, 0.0831], ["Zr", 0.277, 0.1685, 0.9319], ["Sc", 0.1925, 0.1908, 0.4055], ["N", 0.8124, 0.0757, 0.3154], ["Zr", 0.8864, 0.8702, 0.7209], ["O", 0.5421, 0.8786, 0.8647], ["Zr", 0.6367, 0.4343, 0.5138], ["Zr", 0.6261, 0.238, 0.0368], ["Sc", 0.8238, 0.9811, 0.006], ["Sc", 0.5087, 0.6946, 0.8644], ["O", 0.5564, 0.3867, 0.9654], ["Zr", 0.4526, 0.1573, 0.5235], ["O", 0.9157, 0.1376, 0.0267], ["O", 0.0414, 0.3427, 0.0673], ["Zr", 0.2737, 0.6773, 0.7125], ["O", 0.4295, 0.5295, 0.176], ["N", 0.3484, 0.1166, 0.3605], ["Zr", 0.4054, 0.9198, 0.3726], ["O", 0.3669, 0.5648, 0.8418], ["Sc", 0.3858, 0.1281, 0.1743], ["O", 0.5356, 0.2461, 0.2024], ["N", 0.3359, 0.5555, 0.5723], ["Zr", 0.1801, 0.4711, 0.4927], ["Sc", 0.3922, 0.454, 0.0083], ["O", 0.3036, 0.8505, 0.7704], ["N", 0.1917, 0.7995, 0.0816], ["O", 0.1709, 0.7684, 0.5813], ["Sc", 0.4826, 0.9114, 0.6869], ["Sc", 0.4914, 0.6708, 0.504], ["N", 0.7186, 0.824, 0.0869], ["Zr", 0.5659, 0.6561, 0.2169], ["O", 0.5469, 0.3932, 0.6877], ["N", 0.997, 0.8725, 0.3324], ["Zr", 0.9288, 0.2762, 0.8978], ["N", 0.6558, 0.6039, 0.8675], ["O", 0.9273, 0.6467, 0.3368], ["N", 0.0701, 0.1184, 0.2836], ["N", 0.928, 0.2306, 0.7063], ["Zr", 0.0911, 0.7302, 0.4105], ["Zr", 0.942, 0.2129, 0.1947], ["O", 0.5485, 0.86, 0.5111], ["O", 0.5748, 0.0599, 0.392], ["N", 0.937, 0.6413, 0.0956], ["O", 0.4508, 0.9625, 0.1851], ["O", 0.4785, 0.7266, 0.0597], ["Zr", 0.9021, 0.3604, 0.5473], ["N", 0.4487, 0.746, 0.3214], ["O", 0.0171, 0.5387, 0.5477], ["N", 0.2334, 0.8459, 0.3218], ["Zr", 0.3584, 0.4122, 0.7007], ["Sc", 0.1412, 0.449, 0.8906], ["N", 0.7733, 0.3046, 0.178], ["O", 0.3203, 0.3419, 0.8782], ["O", 0.4496, 0.1474, 0.9862], ["O", 0.8056, 0.4663, 0.6716], ["O", 0.3182, 0.2556, 0.5965], ["Zr", 0.8532, 0.4814, 0.234], ["N", 0.756, 0.2426, 0.5205], ["Sc", 0.9563, 0.5887, 0.7253], ["Sc", 0.773, 0.6672, 0.9933], ["O", 0.9714, 0.89, 0.076], ["Zr", 0.8746, 0.7806, 0.2179], ["N", 0.5336, 0.2999, 0.4342], ["Zr", 0.7598, 0.1235, 0.6716], ["O", 0.0471, 0.9187, 0.76], ["O", 0.0722, 0.3017, 0.5102], ["O", 0.362, 0.9772, 0.5614], ["Zr", 0.1982, 0.9455, 0.6596], ["O", 0.7412, 0.2751, 0.8798], ["O", 0.7147, 0.5735, 0.1581], ["Zr", 0.0507, 0.7357, 0.9831], ["O", 0.6471, 0.6142, 0.5606], ["O", 0.7295, 0.7717, 0.351], ["O", 0.2405, 0.0946, 0.7689], ["N", 0.1735, 0.4146, 0.6996], ["Zr", 0.6869, 0.2128, 0.3353], ["O", 0.9951, 0.38, 0.2889], ["N", 0.7889, 0.4628, 0.4116], ["Sc", 0.805, 0.6474, 0.4768], ["O", 0.2203, 0.5292, 0.0503], ["O", 0.9047, 0.7281, 0.606], ["Zr", 0.6697, 0.4376, 0.8133], ["O", 0.1183, 0.6363, 0.8251], ["O", 0.5728, 0.0852, 0.6588], ["N", 0.1751, 0.5924, 0.3169], ["Zr", 0.1607, 0.4231, 0.1959], ["O", 0.6693, 0.0619, 0.0408], ["O", 0.539, 0.5269, 0.374], ["Zr", 0.1196, 0.2266, 0.6833], ["O", 0.3182, 0.3186, 0.1279]]}, "notes_on_the_results": {"known_limit": "Against 12 measured cases on GaN and SiC, ten of this method's conduction edges were within about 0.8 eV, as often high as low. MgO's was about 3 eV too low, and that of an oxide of Al and Ti 1.5 eV too high. So a change in the barrier for electrons between insulators was no better than predicting none. "}, "run_times": ["r²SCAN and HSE06 on the channel's crystal in our DFT code (4 atoms): 11 s on 16 vCPUs (Intel Xeon).", "melt, quench and vibrations of the glass with PET-MAD, 6 runs (104 atoms): 1,438 to 1,556 s each on 4 vCPUs (AMD EPYC).", "r²SCAN relaxation of the glass in our DFT code, 6 runs (104 atoms): 113 to 595 s each on 16 vCPUs (AMD EPYC, Intel Xeon).", "levels of the glass in our DFT code, once with HSE06 and twice with dielectric-dependent PBE0, 6 runs (104 atoms): 227 to 418 s each on 16 vCPUs (AMD EPYC, Intel Xeon).", "melt and quench of the insulator on the channel with PET-MAD, 10 runs (288 atoms): 774 to 1,894 s each on 16 vCPUs (AMD EPYC).", "r²SCAN relaxation of the stack in our DFT code, 10 runs (378 atoms): 366 to 869 s each on 16 vCPUs (AMD EPYC, Intel Xeon)."]}